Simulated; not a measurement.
{"formula": "K2SbCl3F2", "space_group": "P2_12_12_1", "property": "refractive index and optical absorption", "method": {"name": "r²SCAN by independent particles, moved to HSE06's gap, without excitons, local fields, phonons or spin–orbit coupling", "program": "dft", "known_error": "In our tests on 54 crystals with direct gaps over 1.2 eV, it missed the refractive index measured below the gap by 3% on average, while Abbe numbers were about a quarter too high, and absorption near the edge was often only half the measured."}, "notes": ["Local fields, which are strong in a molecule or a molecular ion, would lower the index most along its bonds, and can halve the birefringence.", "The onsets rest on HSE06's gap, which is too narrow in such halides, and leave out excitons, which lower a real edge and so take back part of that error. In our tests on five, that gap lay from 1.5 eV under the measured edge of absorption to 0.3 above it.", "The remaining notes are on the crystal's structure and ground state.", "The gap of a halide in r²SCAN is typically 25 to 35% too narrow, by our tests.", "With spin–orbit coupling a gap in r²SCAN is usually too narrow, so it needn't be nearer the real one than the gap without."], "caution": "Some of these results are doubtful; see the notes after them.", "values": {"refractive_index_at_long_wavelengths": 1.72, "electronic_permittivity": 2.95, "refractive_index_at_589_nm": 1.76, "refractive_index_at_589_nm_by_polarisation": {"along a": 1.68, "along b": 1.79, "along c": 1.79}, "birefringence_at_long_wavelengths": 0.099, "birefringence_at_589_nm": 0.114, "abbe_number": 26, "onset_of_direct_absorption_at_1_per_μm_eV": 5.23, "onset_above_band_gap_eV": 0.03, "onset_of_direct_absorption_at_10_per_μm_eV": 5.29, "direct_absorption_at_589_nm_per_μm": 0, "efficiency_of_an_ideal_solar_cell_0.5_μm_thick_by_direct_absorption_percent": 0.0}, "structure": {"cell": {"a": 7.724, "b": 8.11, "c": 12.778}, "sites": [["K", "4a", 0.0129, 0.1485, 0.3484], ["K", "4a", 0.0435, 0.0293, 0.7082], ["Sb", "4a", 0.1137, 0.1158, 0.0247], ["Cl", "4a", 0.0791, 0.8318, 0.9227], ["Cl", "4a", 0.2342, 0.3325, 0.1546], ["Cl", "4a", 0.2482, 0.2839, 0.8474], ["F", "4a", 0.1103, 0.9714, 0.1531], ["F", "4a", 0.1424, 0.9543, 0.5183]], "relaxed_in": "r²SCAN", "starting_structure": "a measured one from the Crystallography Open Database"}, "ground_state": {"method": "r²SCAN", "program": "dft", "energy_above_hull_meV_per_atom": 0, "magnetic_order": "none"}, "notes_on_the_results": {"notes": ["Every transition is moved up by 0.61 eV, which makes the least direct gap 5.23 eV, as in HSE06. The band gap in HSE06 is 5.21 eV, and without phonons nothing is absorbed between the two.", "The transition across r²SCAN's least direct gap, at Γ, is allowed: its Kane energy 2|p|²/m is 1.83 eV, as a mean over polarisations (0.00 along a, 0.00 along b and 5.5 along c).", "The polarisations' onsets lie close together: their spread, from where one reaches 1 per μm to where all do, is 0.03 eV.", "Up to 12 eV, the mean ε₂, smoothed by 0.1 eV, has peaks of 5.4 at 5.6 eV, 3.4 at 6.8 eV and 2.9 at 10.5 eV.", "Spin–orbit coupling, which is left out, narrows the least direct gap by 0.13 eV, and may move the onsets by as much.", "The remaining notes are on the crystal's structure and ground state.", "The ground state's band edges weren't searched for again with spin–orbit coupling, so its gap with that may be too wide."]}, "run_times": {"this_property": ["HSE06 single point with band energies (32 atoms, 8 k-points, bands at 6 k-points): 44 s on 32 vCPUs (AMD EPYC).", "r²SCAN single point with independent-particle optics (32 atoms, 24 k-points, 12-point k-mesh for the optics, 281 bands, k·p interpolation between the k-points): 3.2 min on 4 vCPUs (AMD EPYC).", "r²SCAN single point with independent-particle optics (32 atoms, 24 k-points, 1 k-point for the optics, 82 empty bands): 1.8 min on 4 vCPUs (AMD EPYC).", "Together these used 43 vCPU-minutes."]}}